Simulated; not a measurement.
{"formula": "(NH4)2SiF6", "space_group": "P6_3mc", "property": "orbital make-up of the electronic states", "method": {"name": "r²SCAN+rVV10, with Löwdin's projections of the states", "program": "our DFT code", "known_error": "In our tests on 61 crystals, our DFT code and VASP agreed within 0.05 eV on a centre and 1 point on a share nine times in ten, but another choice of orbitals often changes a share by 10 to 60% of itself, and typically moves a centre by 0.1 eV, or by 0.3 for an early metal's d and 0.7 for a metal's p."}, "notes": ["Our DFT code projects the states on free atoms' orbitals, made orthogonal by Löwdin's method, and our own script averages over energy, so counts and shares are approximate.", "A shell's centre is the mean energy of the middle 80% of its filled states, over all its element's atoms, and its marks are the means around their 10% and 90% points. Its count includes its share of the bonds, so a formally empty shell has one too.", "What a shell has below the lowest energy that is counted, as in the 2s bands of N, O and F, is left out, so its count can be short.", "Energies are from the valence-band top, and states are counted down to −12 eV. A shell may have gaps between its marks, so its centre is a mean and needn't be a level. Weight in a distant band can pull a mark far out, and the centre too.", "The shares of the highest filled and the lowest empty state are means over any states that are degenerate with them. Those within 0.3 eV can differ, since a flatter band nearby can outweigh that state.", "The remaining notes are on the crystal's structure and ground state.", "In a crystal of molecules, the gap in r²SCAN+rVV10 was typically 35 to 45% narrower than by G₀W₀ in our tests."], "caution": "Some of these results are doubtful; see the notes after them.", "values": {"filled_shells": {"N 2p": {"electrons_per_atom": 4.2, "centre_eV": -5.36, "lower_mark_eV": -5.7, "upper_mark_eV": -3.7}, "H 1s": {"electrons_per_atom": 0.4, "centre_eV": -5.42, "lower_mark_eV": -5.8, "upper_mark_eV": -4.7}, "Si 3p": {"electrons_per_atom": 0.6, "centre_eV": -3.69, "lower_mark_eV": -4.3, "upper_mark_eV": -3.1}, "F 2p": {"electrons_per_atom": 5.7, "centre_eV": -1.64, "lower_mark_eV": -4.3, "upper_mark_eV": -0.1}}, "shares_within_0.3_eV_of_the_valence_band_top_percent": {"F 2p": 99, "N 2p": 1}, "shares_within_0.3_eV_of_the_conduction_band_bottom_percent": {"H 1s": 48, "F 2p": 2, "Si 3p": 1, "the rest": 49}, "shares_of_the_highest_filled_state_percent": {"F 2p": 99, "N 2p": 1}, "shares_of_the_lowest_empty_state_percent": {"H 1s": 49, "F 2p": 1, "the rest": 50}}, "structure": {"cell": {"a": 5.723, "c": 9.148}, "sites": [["N", "2a", 0, 0, 0], ["N", "2b", "1/3", "2/3", 0.2238], ["H", "2a", 0, 0, 0.3884], ["H", "2b", "1/3", "2/3", 0.3352], ["H", "6c", 0.0974, 0.9026, 0.5366], ["H", "6c", 0.4302, 0.5698, 0.1862], ["Si", "2b", "1/3", "2/3", 0.8499], ["F", "6c", 0.1931, 0.8069, 0.7424], ["F", "6c", 0.4734, 0.5266, 0.9563]], "relaxed_in": "r²SCAN+rVV10", "starting_structure": "a measured one from the Crystallography Open Database"}, "ground_state": {"method": "r²SCAN+rVV10", "program": "our DFT code", "energy_above_hull_meV_per_atom": 0, "magnetic_order": "none"}, "notes_on_the_results": {"notes": ["The rest of the states lies in shells that aren't named, such as most elements' outer s, or in no orbital, as between the atoms. At the conduction-band bottom it is so large that the named shells are a poor description.", "The remaining notes are on the crystal's structure and ground state.", "Its volume ends 10% smaller than in the measured structure from which it began. The calculation leaves out thermal and zero-point expansion."]}, "run_times": {"this_property": ["Our DFT code, r²SCAN+rVV10 single point with density of states (34 atoms, 75 k-points, 726-point k-mesh for the density of states): 27 s on 16 vCPUs (AMD EPYC)."]}}